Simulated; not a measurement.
{"formula": "Ga2Se2S", "space_group": "Cc", "property": "Pockels effect", "method": {"name": "r²SCAN perturbation theory for χ⁽²⁾, the Raman tensors, the Born charges and the vibrations at Γ, in a clamped cell at 0 K and at low optical frequency", "program": "The DFT code, with our own scripts for combining those by Veithen, Gonze and Ghosez's formula", "known_error": "In our tests on ten bulk crystals with gaps over 1.5 eV in r²SCAN, a main entry was typically 16% from the measured one and 0.6 to 1.3 times it, but three or four times off against films of AlN and GaN, and other entries were rougher."}, "notes": ["r is in Voigt's notation, with x along a, y along b and z normal to both. Symmetry gives the entries that aren't listed, and all change sign in the inverted crystal.", "Each largest value is over all polarisations of the light and directions of the field. The field's sense, which isn't given, is the one that makes r positive, and its parts' signs follow that.", "A field E changes the refractive index n by −n³rE/2.", "The electrons' and the ions' parts are given for the six largest entries only.", "The remaining notes are on the crystal's structure and ground state.", "The gap in r²SCAN is typically 20 to 30% too narrow, by our tests."], "structure": {"cell": {"a": 11.625, "b": 6.636, "c": 7.375, "beta": 120.89}, "sites": [["Ga", "4a", 0, 0.0615, 0], ["Ga", "4a", 0.1574, 0.3972, 0.4925], ["Se", "4a", 0.0217, 0.4161, 0.1071], ["Se", "4a", 0.3595, 0.3997, 0.1147], ["S", "4a", 0.1965, 0.0894, 0.6265]], "relaxed_in": "r²SCAN", "starting_structure": "a calculated one from the Open Quantum Materials Database"}, "values": {"largest_r_pm_per_V": 5.66, "largest_n3r_pm_per_V": 91.0, "largest_n3r_over_the_permittivity_along_the_field_pm_per_V": 7.67, "of_the_largest_r": {"light_polarised": "at θ = 5° from z and φ = 0° from x", "field": "at θ = 11° from z and φ = 180° from x", "electrons_part_pm_per_V": 3.69, "ions_part_pm_per_V": 1.98, "clamped_permittivity_along_the_field": 12.5, "vibrations_that_give_most": [{"frequency_cm-1": 84, "part_pm_per_V": 1.3, "kinetic_energy": "41% on S, 34% on Ga and 26% on Se"}, {"frequency_cm-1": 171, "part_pm_per_V": 0.92, "kinetic_energy": "40% on Se, 40% on Ga and 20% on S"}, {"frequency_cm-1": 209, "part_pm_per_V": -0.6, "kinetic_energy": "52% on Se and 47% on Ga"}]}, "of_the_largest_n3r_over_the_permittivity": {"light_polarised": "at θ = 1° from z and φ = 180° from x", "field": "at θ = 15° from z and φ = 0° from x", "refractive_index": 2.531, "r_pm_per_V": 5.15, "electrons_part_pm_per_V": 3.62, "ions_part_pm_per_V": 1.53, "clamped_permittivity_along_the_field": 10.9, "vibrations_that_give_most": [{"frequency_cm-1": 84, "part_pm_per_V": 1.0, "kinetic_energy": "41% on S, 34% on Ga and 26% on Se"}, {"frequency_cm-1": 171, "part_pm_per_V": 0.7, "kinetic_energy": "40% on Se, 40% on Ga and 20% on S"}]}, "r_pm_per_V": {"r33": 5.54, "r13": -2.88, "r51": -1.7, "r23": -1.51, "r42": -1.08, "r11": 0.98, "r31": -0.78, "r53": 0.49, "r21": 0.36, "r62": 0.17}, "electrons_parts_pm_per_V": {"r33": 3.73, "r13": -1.29, "r51": -1.22, "r23": -1.0, "r42": -0.96, "r11": 0.2}, "ions_parts_pm_per_V": {"r33": 1.81, "r13": -1.58, "r51": -0.48, "r23": -0.51, "r42": -0.12, "r11": 0.78}, "refractive_indices_for_light_polarised": {"at θ = 67° from z and φ = 0° from x": 2.446, "along b": 2.483, "at θ = 23° from z and φ = 180° from x": 2.546}}, "ground_state": {"method": "r²SCAN", "program": "dft", "energy_above_hull_meV_per_atom": 4, "magnetic_order": "none"}, "notes_on_the_results": {"notes": ["The electrons' response keeps r²SCAN's own gap, which is about 2.0 eV on its k-mesh, though a mesh can miss the band edges. The cell is clamped, as above its acoustic resonances, so the part that a piezoelectric strain adds is left out.", "The product n³r is largest for about the same light and field as r."]}, "run_times": {"this_property": ["r²SCAN DFPT Raman tensors and χ⁽²⁾ with their ground state (10 atoms, 48 k-points, 294-point k-mesh for the density and further k-points of its own for the field's response): 9.1 min on 16 vCPUs (Intel Xeon).", "r²SCAN DFPT Γ-point phonons, permittivity and Born charges with their ground state (10 atoms, 4×4×4 k-mesh, further k-points of its own for the field's response): 99 s on 16 vCPUs (Intel Xeon).", "Together these used 2.9 vCPU-hours."]}}